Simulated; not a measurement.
{"formula": "LaAg3S3", "space_group": "R-3", "property": "lattice thermal conductivity", "of": {"temperature_K": 600}, "method": {"name": "the phonons' Boltzmann equation with three-phonon, four-phonon and isotope scattering, and wave-like tunnelling between branches, on forces from r²SCAN", "program": "The DFT code, phono3py 4.13 and FourPhonon 1.3, with our own scripts for the force constants", "known_error": "In our tests near 300 K, some in PBEsol, crystals that were too anharmonic for this method or had imaginary modes came out at 0.3 to 4 times the measured value."}, "notes": ["The crystal is taken as perfectly ordered, and any mixing of its elements on one kind of site, as in a solid solution, would usually lower the conductivity, and greatly if their masses differ widely.", "Wavevectors q are in the reciprocal axes of the conventional cell.", "The remaining notes are on the crystal's structure and ground state.", "r²SCAN puts Cu's and Ag's filled d levels too high, so such a compound's gap is typically 0.6 to 1.1 eV too narrow, and can close."], "caution": "Some of these results are doubtful; see the notes after them.", "structure": {"cell": {"a": 7.349, "c": 20.6}, "sites": [["Ag", "18f", 0.0022, 0.3215, 0.1234], ["La", "6c", 0, 0, 0.3337], ["S", "18f", 0.0016, 0.348, 0.9212]], "relaxed_in": "r²SCAN", "starting_structure": "a calculated one from the Alexandria database"}, "values": {"conductivity_W_per_m_K": null}, "ground_state": {"method": "r²SCAN", "program": "dft", "energy_above_hull_meV_per_atom": 37, "magnetic_order": "none"}, "notes_on_the_results": {"notes": ["The conductivity isn't settled, since in displacements as large as thermal motion's at 600 K the cubic forces are 37.3% of the harmonic ones, and we trust force constants of the lattice at rest only up to 30%. The fitted force constants give no imaginary phonon.", "Its phonons' widths are on average 33.7% of their frequencies, counting none as over 100%, where we trust this perturbation theory only up to 8%. Without four-phonon scattering, whose calculated rates are unsure once they are so high, the mean width would be 17.0%. The solution itself came to 0.30 W/(m K), as a mean over directions. That and the figures below may be far off, and count as no values. In our tests, crystals that were too anharmonic mostly came out at 0.4 to 0.9 times their measured conductivities, but CuI at 4 times. The force constants were fitted to the forces in 100 randomly displaced supercells, with Born charges found by perturbation theory with r²SCAN.", "By direction, the solution came to 0.31 W/(m K) in the plane of a and b, and 0.27 along c.", "The heat capacity is 1.78 MJ/(m³ K). In displacements as large as classical thermal motion's, the cubic forces are 37% of the harmonic ones. The strongest bonds set that figure, which says little of a loosely held atom. Over all the modes, most of which carry little heat, the phonons' widths are on average 33.7% of their frequencies, and would be 17.0% without four-phonon scattering. Four-phonon collisions make 38% of the scattering of those that carry the heat.", "Half of the heat is carried by phonons below 22 cm⁻¹, and nine tenths below 105, in a spectrum that reaches 292 and whose widest gap runs from 128 to 162. Half is carried by free paths of over 3.7 nm, in modes that hold 0.28% of the heat capacity. Half is carried by phonons that are faster than 1.7 km/s, and half by those that live longer than 1.4 ps. These medians follow whichever modes still carry the heat, so more scattering can raise them.", "By frequency, in steps of 25 cm⁻¹ from zero, the shares of the heat are 54, 24, 4, 7, 3, 0, 1, 2 and 1%, with 5% above 225. By branch, counted from the lowest at each wavevector, the first 6 carry 29, 21, 25, 2, 1 and 0%, and the other 36 together 22%.", "These are the 8 modes with the largest shares of the heat on this mesh of 729 wavevectors, each with its number of equivalent wavevectors, its frequency, speed and lifetime, and their joint share: branch 3 at q = (0, 0, 1/3), ×2, 21 cm⁻¹, 3.8 km/s, 7.9 ps, 9.7%; branch 1 at q = (1/9, 0, 0), ×6, 10 cm⁻¹, 1.7 km/s, 10 ps, 7.3%; branch 3 at q = (1/9, 0, 0), ×6, 22 cm⁻¹, 3.5 km/s, 2.2 ps, 6.9%; branch 1 at q = (1/9, 0, 1/3), ×6, 15 cm⁻¹, 1.9 km/s, 4.5 ps, 3.5%; branch 3 at q = (0, 1/9, 1/3), ×6, 29 cm⁻¹, 3.3 km/s, 1.4 ps, 3.4%; branch 2 at q = (1/9, 0, 0), ×6, 12 cm⁻¹, 2.0 km/s, 2.6 ps, 2.9%; branch 3 at q = (1/9, 0, 1/3), ×6, 29 cm⁻¹, 3.3 km/s, 1.1 ps, 2.8%; branch 2 at q = (1/9, 0, 1/3), ×6, 16 cm⁻¹, 1.9 km/s, 3.5 ps, 2.7%. The modes nearest Γ also stand for the longer waves that the mesh misses, so their shares, and those of the lowest frequencies, depend on the mesh. The four-phonon rates are sampled at random, so the lifetime and share of a mode that is scattered mostly that way can be far off.", "It would be 23% higher without four-phonon scattering, the same with one isotope of each element, and the same by relaxation times, which treat every collision as resisting the flow. Tunnelling between modes gives 75% of it, or 0.22 W/(m K), which is left out of the shares of the heat above. Our own correction for the longest sound waves, which phono3py's mesh samples poorly, gives 5% of the conductivity. In grains of 100 nm, whose walls scatter every phonon, it is 0.29 W/(m K), or 97% as much. That includes 0.22 W/(m K) of tunnelling, which was calculated again with the walls' scattering added to the modes' widths. Of the heat in those grains, tunnelling aside, half is carried below 24 cm⁻¹ and nine tenths below 116, and the lowest three branches carry 73%. With tunnelling, the conductivity within such a grain is 0.31 W/(m K) along a, 0.31 along b and 0.26 along c. Tunnelling isn't calculated again for the mean values without four-phonon scattering and with one isotope of each element, but is held at 0.22 W/(m K).", "By the fitted force constants, the lowest optical mode at Γ is 40 cm⁻¹, moving the atoms mostly perpendicular to c, with 95% of its kinetic energy on Ag; and the lowest mode of the waves that double the cell, at q = (1/2, 0, 1/2), is 31 cm⁻¹, moving the atoms mostly perpendicular to c, with 79% of its kinetic energy on Ag and 11% on La. Under 40 cm⁻¹ the fit can be off by tens of cm⁻¹, and can hide a weak instability. A mode can be low because its atoms are heavy, so these shares needn't show which atom is held most loosely.", "At 600 K its phonons are strongly damped. Heat then also shifts their frequencies, which is left out, and can change the value by a third or more.", "A separate calculation of its harmonic spectrum, by frozen waves, found no imaginary mode at its own wavevectors."]}, "run_times": {"this_property": ["Drawing of randomly displaced supercells: 2 s on 4 vCPUs (AMD EPYC).", "r²SCAN single point, 94 runs: from 8 s (42 atoms, 2×2×2 k-mesh) to 40 s (70 atoms, 2×2×2 k-mesh) on 16 vCPUs (AMD EPYC), summing to 28 min.", "r²SCAN single point, 10 runs (42 atoms, 6 k-points): 36 to 46 s each on 4 vCPUs, summing to 6.8 min.", "r²SCAN DFPT permittivity and Born charges with their ground state (14 atoms, 4×4×4 k-mesh, further k-points of its own for the field's response): 61 s on 16 vCPUs (AMD EPYC).", "phono3py and FourPhonon, phonon Boltzmann transport with three-phonon scattering and randomly sampled four-phonon processes, after a fit of force constants to given forces (14 atoms, 729 three-phonon q-points): 7.7 min on 16 vCPUs (AMD EPYC).", "Together these used 10 vCPU-hours."]}}